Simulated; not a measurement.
{"material": "amorphous SiO₂/largely crystalline HfO₂ with an oxide layer of 75% Sn and 25% Y", "family": "dipole layers between amorphous silica and largely crystalline hafnia", "design": {"dopant": "Sn", "codopant": "Y", "share": 25}, "added_cations_1e14_per_cm2": {"Sn": 5.44, "Y": 1.81}, "method": "Learned potentials made this structure. NEP89 quenched the two films, and PET-MAD relaxed them, and then, with every mass set to 25 u, melted the middle of the stack at 5000 K, held it at 3200 K for 4.5 ps, cooled it to 1400 K in 9 ps and then to 100 K, and relaxed it. r²SCAN at 500 eV (PAW, Γ point, dipole correction) then relaxed it for up to 12 steps, towards 0.12 eV/Å. Atoms tagged 0 stayed where the potentials put them, and those tagged 2 moved as one body. The undoped stacks' and crystalline oxides' values were calculated beforehand in the DFT code, with the same PAW files. A threshold shift is the vacuum step of a blank, which is the same stack with a layer of HfO₂, less this stack's.", "check_against_measurements": "This method missed its check: for six elements, differences between mean shifts were 0.32 V off, where 0.25 was allowed and predicting no change gives 0.44. That supports a large change's direction, and not its size. The other quantities are unchecked. No measured shift was compared for Sn. Measured with Y alone, in other stacks: −0.14 V for 0.1 nm of its oxide, and −0.22 V for 0.7 nm (Zheng et al., IEEE Transactions on Electron Devices, 2022).", "limits": "There is no silicon channel, gate metal or fixed charge, and the layer was put at the interface by hand. The potentials have no explicit long-range electrostatics. PET-MAD's energies favour large dipoles more than r²SCAN's do, so it probably exaggerates differences between layers. The slab's free faces can set its gap. The melt's height is fixed by an assumed volume for each oxide, which the added thickness mostly repeats.", "note": "This is one small glass. Its step scatters from glass to glass by 0.6 to 1.2 V, depending on the layer, so only the mean of many is a prediction. A state's shares are as the DFT code divides it among the atoms, and another division would give other shares.", "zero_of_the_shifts": "The blank only adds HfO₂ to HfO₂, which should shift nothing, yet its vacuum step lies 0.26 ± 0.05 V from that of the stack with no layer, for an unknown cause. So the zero of these shifts is unsure by about that much, and those from the blank were mostly more negative than the measured ones. This layer's mean shift is negative from the blank and positive from the stack with no layer, so the calculation doesn't show which way it moves a threshold.", "threshold_shift_of_all_cells_V": {"mean": -0.056, "standard_error": 0.067, "cells": 123, "mean_from_the_stack_with_no_layer": 0.187}, "r2SCAN": {"vacuum_step_hafnia_less_silica_eV": -0.564, "slab_gap_eV": 2.831, "highest_filled_state_shares": {"Si": 0.0, "O": 0.95, "Hf": 0.05, "Y": 0.0, "Sn": 0.0}, "lowest_empty_state_shares": {"Si": 0.03, "O": 0.57, "Hf": 0.08, "Y": 0.02, "Sn": 0.3}, "threshold_shift_V": -0.855, "largest_force_left_eV_per_angstrom": 0.066, "dopants": {"Sn": {"effective_coordination_number": 5.16, "oxygen_bond_angstrom": 2.044, "share_of_its_oxygens_on_Si": 0.44, "share_of_its_oxygens_on_Hf": 0.66}, "Y": {"effective_coordination_number": 4.82, "oxygen_bond_angstrom": 2.27, "share_of_its_oxygens_on_Si": 0.89, "share_of_its_oxygens_on_Hf": 0.22}}, "Si_O_Si_bridges": 37, "oxygens_on_one_Si": 23, "O_O_bonds": 0}, "structure_from_the_learned_potentials": {"cell_angstrom": [10.5, 10.5, 29.0], "elements": "Si O O Si Si Si Si O O Si Si O Si O O O O O O Si O O Si O O O O Si O Si O Si O O O O O O Si O O O Si O Si O Si Si O Si O Si Si O O Si O O O O O O O Si O Si O O O O O O O O O Hf Hf Hf O O O Hf O Hf O Hf O Hf Hf Hf O O O Hf O O Hf Hf O O Hf Hf O O O Hf O O Hf O O Hf O O O O O Hf Hf O O Hf O O Hf O O Hf Hf O O O O O O O O O O O Hf O O O Y Sn Y O O O O O Sn O Sn O Sn O O Sn O O O O Sn O O", "tags": "00011000001101010111011001100101111101110100111110001101111001001010101012121222221222212211211211212121112211121121212211221222211121121121112211111111111111111111111", "positions_angstrom": [[0.76, 0.581, 5.814], [4.452, 4.374, 7.98], [8.65, 3.185, 6.703], [4.08, 4.208, 15.436], [8.81, 3.684, 10.144], [4.683, 7.5, 6.513], [5.706, 1.906, 5.906], [0.191, 9.733, 6.521], [2.17, 0.05, 5.161], [8.631, 1.666, 6.114], [7.213, 5.978, 10.55], [2.826, 1.518, 12.146], [9.533, 9.768, 7.663], [8.601, 2.121, 10.038], [4.379, 6.017, 5.9], [5.653, 3.793, 15.688], [1.183, 1.844, 6.739], [0.153, 9.024, 11.355], [9.67, 4.06, 11.476], [4.983, 7.604, 11.572], [5.341, 3.475, 5.642], [5.778, 10.265, 9.288], [7.023, 4.329, 14.618], [3.704, 10.429, 7.416], [3.813, 7.754, 7.869], [4.487, 7.336, 13.093], [8.388, 6.343, 11.628], [9.352, 4.511, 7.307], [2.787, 3.875, 6.003], [2.274, 8.766, 15.048], [4.206, 8.718, 5.523], [6.784, 5.612, 18.562], [10.32, 9.957, 9.106], [6.585, 4.003, 18.36], [3.691, 3.623, 13.95], [3.684, 7.631, 10.593], [7.197, 1.58, 5.364], [5.948, 1.076, 11.598], [3.268, 4.273, 9.145], [7.329, 4.393, 10.232], [8.646, 0.603, 7.356], [3.696, 3.985, 10.672], [1.56, 3.396, 6.95], [2.054, 3.38, 8.496], [2.978, 7.278, 9.165], [3.935, 5.835, 15.15], [9.445, 5.366, 12.402], [2.45, 1.116, 10.577], [1.476, 7.919, 9.149], [7.62, 7.162, 7.662], [9.89, 1.242, 5.121], [4.726, 0.668, 8.446], [6.465, 10.294, 10.81], [0.93, 1.601, 10.318], [8.622, 8.436, 7.659], [1.003, 9.19, 9.968], [7.274, 6.871, 9.209], [2.339, 9.994, 10.347], [6.51, 3.806, 13.22], [9.582, 4.357, 8.903], [0.354, 4.46, 6.672], [0.374, 6.182, 12.495], [4.675, 0.869, 5.187], [4.265, 4.461, 6.356], [10.323, 1.059, 12.844], [3.661, 10.243, 5.791], [2.605, 5.744, 9.142], [8.454, 5.859, 7.078], [1.554, 9.799, 13.953], [5.608, 1.663, 7.523], [1.049, 3.613, 13.808], [6.298, 7.531, 6.775], [2.274, 2.119, 19.22], [6.593, 1.567, 23.877], [1.956, 7.403, 14.144], [5.155, 1.566, 22.351], [4.008, 10.104, 19.72], [10.411, 5.061, 22.347], [6.268, 10.314, 22.064], [9.038, 5.06, 23.815], [3.742, 6.821, 21.872], [10.405, 1.565, 22.348], [6.881, 5.952, 14.964], [5.153, 8.567, 22.357], [3.74, 10.319, 21.869], [7.741, 10.314, 23.449], [9.0, 3.305, 21.864], [4.014, 6.827, 19.607], [7.743, 6.813, 23.449], [7.744, 3.31, 23.447], [8.028, 3.428, 15.683], [2.294, 4.641, 19.321], [3.782, 8.571, 23.829], [1.256, 8.593, 18.375], [7.899, 1.034, 18.132], [8.994, 6.815, 21.865], [0.673, 3.366, 19.771], [7.208, 9.679, 17.417], [1.341, 8.566, 23.876], [0.232, 6.834, 18.291], [2.491, 6.815, 23.454], [4.04, 3.178, 19.475], [6.276, 3.314, 22.056], [7.859, 9.046, 19.25], [0.422, 3.329, 17.796], [6.72, 2.435, 17.157], [1.027, 3.313, 22.056], [6.599, 5.061, 23.877], [1.466, 1.527, 13.794], [2.689, 1.152, 15.659], [2.78, 6.919, 17.93], [2.492, 3.313, 23.45], [4.728, 4.985, 20.21], [10.286, 8.633, 20.124], [1.02, 6.815, 22.063], [5.06, 8.474, 20.264], [1.018, 10.316, 22.063], [9.153, 6.807, 19.67], [2.488, 10.316, 23.453], [9.034, 8.565, 23.82], [4.744, 2.168, 17.704], [1.362, 1.423, 17.368], [3.784, 1.566, 23.825], [3.749, 3.312, 21.868], [1.581, 5.379, 17.532], [6.268, 6.816, 22.066], [1.347, 5.063, 23.876], [10.405, 8.566, 22.349], [5.16, 5.063, 22.352], [0.227, 10.484, 18.192], [2.94, 4.046, 16.579], [2.606, 8.594, 19.834], [8.99, 10.316, 21.862], [10.212, 5.096, 20.213], [10.192, 1.615, 20.23], [6.594, 8.564, 23.879], [5.242, 9.768, 18.063], [3.74, 1.442, 9.572], [1.341, 1.569, 23.878], [4.828, 1.489, 20.242], [8.544, 7.164, 15.874], [8.103, 6.186, 17.688], [3.787, 5.064, 23.821], [9.034, 1.56, 23.822], [2.368, 5.345, 13.297], [4.299, 0.335, 16.59], [4.936, 2.829, 12.08], [5.889, 8.908, 11.492], [8.08, 10.098, 10.859], [0.11, 5.461, 16.016], [0.259, 1.868, 15.603], [5.778, 6.243, 11.198], [9.664, 0.792, 10.994], [6.682, 8.27, 15.859], [0.34, 8.202, 13.133], [3.892, 8.973, 15.362], [9.231, 10.438, 19.66], [7.425, 5.907, 20.001], [5.473, 6.493, 18.198], [5.238, 7.318, 14.954], [1.401, 8.728, 16.36], [8.906, 4.846, 13.87], [9.288, 7.843, 14.167], [6.226, 0.684, 16.072], [10.067, 3.73, 15.237], [8.912, 8.78, 16.824], [2.804, 10.434, 17.975]]}, "structure_after_r2SCAN": {"cell_angstrom": [10.5, 10.5, 29.0], "elements": "Si O O Si Si Si Si O O Si Si O Si O O O O O O Si O O Si O O O O Si O Si O Si O O O O O O Si O O O Si O Si O Si Si O Si O Si Si O O Si O O O O O O O Si O Si O O O O O O O O O Hf Hf Hf O O O Hf O Hf O Hf O Hf Hf Hf O O O Hf O O Hf Hf O O Hf Hf O O O Hf O O Hf O O Hf O O O O O Hf Hf O O Hf O O Hf O O Hf Hf O O O O O O O O O O O Hf O O O Y Sn Y O O O O O Sn O Sn O Sn O O Sn O O O O Sn O O", "tags": "00011000001101010111011001100101111101110100111110001101111001001010101012121222221222212211211211212121112211121121212211221222211121121121112211111111111111111111111", "positions_angstrom": [[0.76, 0.581, 5.814], [4.452, 4.374, 7.98], [8.65, 3.185, 6.703], [3.956, 4.032, 15.247], [8.673, 3.607, 10.005], [4.683, 7.5, 6.513], [5.706, 1.906, 5.906], [0.191, 9.733, 6.521], [2.17, 0.05, 5.161], [8.631, 1.666, 6.114], [7.069, 5.878, 10.428], [2.724, 1.493, 12.008], [9.533, 9.768, 7.663], [8.479, 2.052, 9.789], [4.379, 6.017, 5.9], [5.549, 3.668, 15.417], [1.183, 1.844, 6.739], [0.109, 8.791, 11.161], [9.426, 3.86, 11.421], [4.89, 7.494, 11.498], [5.341, 3.475, 5.642], [5.73, 10.205, 9.249], [6.968, 4.212, 14.368], [3.704, 10.429, 7.416], [3.813, 7.754, 7.869], [4.481, 7.169, 13.011], [8.215, 6.182, 11.534], [9.352, 4.511, 7.307], [2.787, 3.875, 6.003], [2.185, 8.631, 14.723], [4.206, 8.718, 5.523], [6.604, 5.524, 18.092], [10.297, 9.992, 9.083], [6.421, 3.905, 18.014], [3.571, 3.452, 13.766], [3.535, 7.612, 10.582], [7.197, 1.58, 5.364], [5.885, 0.907, 11.603], [3.235, 4.305, 9.129], [7.198, 4.318, 9.998], [8.646, 0.603, 7.356], [3.538, 4.046, 10.7], [1.56, 3.396, 6.95], [2.054, 3.38, 8.496], [2.921, 7.283, 9.108], [3.714, 5.648, 14.962], [9.288, 5.22, 12.283], [2.362, 1.123, 10.447], [1.45, 7.956, 8.944], [7.62, 7.162, 7.662], [9.89, 1.242, 5.121], [4.726, 0.668, 8.446], [6.417, 10.164, 10.766], [0.857, 1.624, 10.167], [8.622, 8.436, 7.659], [0.982, 9.147, 9.871], [7.23, 6.872, 9.179], [2.279, 10.003, 10.242], [6.448, 3.686, 12.97], [9.582, 4.357, 8.903], [0.354, 4.46, 6.672], [0.241, 5.98, 12.303], [4.675, 0.869, 5.187], [4.265, 4.461, 6.356], [10.18, 0.914, 12.621], [3.661, 10.243, 5.791], [2.538, 5.754, 9.051], [8.454, 5.859, 7.078], [1.484, 9.66, 13.628], [5.608, 1.663, 7.523], [0.92, 3.502, 13.663], [6.298, 7.531, 6.775], [2.011, 2.112, 18.789], [6.373, 1.54, 23.421], [1.909, 7.247, 13.831], [4.935, 1.539, 21.896], [3.872, 10.063, 19.296], [10.19, 5.034, 21.891], [6.047, 10.288, 21.609], [8.818, 5.033, 23.36], [3.521, 6.794, 21.416], [10.185, 1.538, 21.892], [6.742, 5.815, 14.746], [4.932, 8.54, 21.901], [3.519, 10.292, 21.413], [7.52, 10.287, 22.993], [8.779, 3.279, 21.408], [3.894, 6.823, 19.16], [7.523, 6.787, 22.994], [7.524, 3.284, 22.991], [7.919, 3.271, 15.45], [1.984, 4.616, 18.947], [3.562, 8.544, 23.373], [1.086, 8.549, 18.002], [7.751, 0.9, 17.819], [8.773, 6.789, 21.409], [0.355, 3.357, 19.314], [7.095, 9.545, 16.993], [1.121, 8.539, 23.42], [0.099, 6.784, 17.949], [2.27, 6.789, 22.998], [3.778, 3.148, 18.994], [6.056, 3.287, 21.6], [7.726, 8.88, 18.83], [0.15, 3.309, 17.3], [6.579, 2.312, 16.85], [0.807, 3.286, 21.6], [6.379, 5.035, 23.421], [1.316, 1.402, 13.576], [2.578, 1.045, 15.304], [2.67, 6.9, 17.508], [2.272, 3.286, 22.995], [4.501, 4.955, 19.706], [10.111, 8.612, 19.702], [0.799, 6.788, 21.607], [4.937, 8.432, 19.815], [0.797, 10.29, 21.607], [8.898, 6.811, 19.235], [2.268, 10.29, 22.997], [8.814, 8.539, 23.364], [4.597, 2.015, 17.309], [1.245, 1.32, 17.01], [3.563, 1.539, 23.37], [3.528, 3.285, 21.412], [1.446, 5.407, 17.162], [6.048, 6.79, 21.61], [1.126, 5.036, 23.421], [10.184, 8.539, 21.893], [4.939, 5.036, 21.897], [0.077, 10.417, 17.812], [2.886, 3.857, 16.47], [2.476, 8.543, 19.423], [8.77, 10.289, 21.407], [9.915, 5.054, 19.764], [9.961, 1.577, 19.776], [6.374, 8.538, 23.424], [5.114, 9.645, 17.647], [3.743, 1.47, 9.552], [1.121, 1.542, 23.422], [4.597, 1.478, 19.794], [8.465, 7.014, 15.508], [7.996, 6.015, 17.293], [3.567, 5.038, 23.366], [8.813, 1.534, 23.366], [2.296, 5.123, 12.951], [4.196, 0.223, 16.196], [4.844, 2.681, 11.946], [5.854, 8.753, 11.386], [8.03, 10.025, 10.724], [-0.027, 5.476, 15.665], [0.09, 1.688, 15.311], [5.599, 6.127, 10.984], [9.565, 0.78, 10.786], [6.589, 8.159, 15.518], [0.262, 8.012, 12.911], [3.778, 8.839, 15.107], [9.034, 10.375, 19.24], [7.119, 5.976, 19.536], [5.304, 6.383, 17.576], [5.073, 7.09, 14.927], [1.244, 8.612, 15.989], [8.747, 4.755, 13.764], [9.119, 7.746, 13.8], [6.129, 0.589, 15.693], [9.97, 3.617, 15.15], [8.822, 8.646, 16.459], [2.672, 10.372, 17.59]]}, "run_times": ["melt and quench of 2 cells with the learned potential PET-MAD, 64 runs (167 atoms): 2,192 to 5,399 s each on 4 vCPUs (AMD EPYC, Intel Xeon).", "r²SCAN relaxation, 127 runs (167 atoms): 117 to 1,279 s each on 16 vCPUs (AMD EPYC, Intel Xeon).", "HSE06 single point, 4 runs (167 atoms): 496 to 995 s each on 16 vCPUs (AMD EPYC, Intel Xeon)."]}